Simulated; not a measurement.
{"formula": "CoPt8Cu2", "space_group": "C2/m", "property": "electric field gradients and quadrupole couplings", "method": {"name": "r²SCAN", "program": "dft", "known_error": "These runs use the DFT code's usual PAW data, as the ground state did."}, "notes": ["The gradients are for atoms at rest. Vzz is the tensor's principal value of largest size. A coupling is the size of eQVzz/h, for the isotope's tabulated quadrupole moment Q (Stone, IAEA, INDC(NDS)-0833, 2021). A site's number counts its element's sites in the structure's order.", "Spin–orbit coupling is left out, which can move the gradients at and beside Pt. In our tests it moved some heavy elements' by next to nothing, and Bi's in Bi₂Se₃ by over half.", "The gradients are those of the magnetic state, whose order, uneven filling of the orbitals or slight distortion can give a site a gradient or an asymmetry that the structure's symmetry forbids. Where it makes a site's atoms differ, the largest is given. An NQR line leaves out the hyperfine field of that order, which would split it.", "The remaining notes are on the crystal's structure and ground state.", "r²SCAN puts the magnetic metals Cr, Fe and Co too low in energy beside many of their compounds, so one that has been made can seem unstable, most of all where that element is among its competing phases.", "r²SCAN can give a metal moments that are too large, or that the real one lacks, and can choose the wrong order."], "caution": "Some of these results are doubtful; see the notes after them.", "structure": {"cell": {"a": 13.875, "b": 3.875, "c": 6.111, "beta": 105.51}, "sites": [["Co", "2a", 0, 0, 0], ["Pt", "4i", 0.0946, 0, 0.4474], ["Pt", "4i", 0.1811, 0, 0.9145], ["Pt", "4i", 0.3629, 0, 0.8137], ["Pt", "4i", 0.4524, 0, 0.2734], ["Cu", "4i", 0.2733, 0, 0.3669]], "relaxed_in": "r²SCAN", "starting_structure": "a calculated one from the Alexandria database"}, "values": {"sites": {"Co": {"Vzz_1e21_V_per_m2": 4.44, "asymmetry": 0.41, "isotope": "59Co", "quadrupole_coupling_size_MHz": 45.1, "highest_NQR_line_MHz": 9.5}, "Pt1": {"Vzz_1e21_V_per_m2": -1.35, "asymmetry": 0.56, "Vzz_axis": "along c"}, "Pt2": {"Vzz_1e21_V_per_m2": -2.81, "asymmetry": 0.58, "Vzz_axis": "at 49° to its shortest bond (to Co)"}, "Pt3": {"Vzz_1e21_V_per_m2": -2.89, "asymmetry": 0.43, "Vzz_axis": "at 51° to its shortest bond (to Pt)"}, "Pt4": {"Vzz_1e21_V_per_m2": -2.74, "asymmetry": 0.13, "Vzz_axis": "at 24° to its shortest bond (to Cu)"}, "Cu": {"Vzz_1e21_V_per_m2": -0.93, "asymmetry": 0.84, "isotope": "63Cu", "quadrupole_coupling_size_MHz": 4.95, "highest_NQR_line_MHz": 2.75}}}, "ground_state": {"method": "r²SCAN", "program": "dft", "energy_above_hull_meV_per_atom": 32, "magnetic_order": "ferromagnetic"}, "notes_on_the_results": {"notes": ["By Löwdin's projections in the DFT code, Pt2's d orbitals hold 8.99 electrons, and dxy + dx²−y² − (dxz + dyz)/2 − dz² is 0.00, with z along the axis of Vzz; Pt3's d orbitals hold 9.01 electrons, and dxy + dx²−y² − (dxz + dyz)/2 − dz² is +0.02, with z along the axis of Vzz; Pt4's d orbitals hold 8.99 electrons, and dxy + dx²−y² − (dxz + dyz)/2 − dz² is 0.00, with z along the axis of Vzz. These counts move charge from anions to cations, so they compare only between sites with like neighbours, and to about 0.03 electron. A positive imbalance makes Vzz more positive, but uneven p orbitals, which aren't counted, often outweigh it.", "The gradient at Pt1, Pt2, Pt3 and Pt4 is what is left of large parts that cancel.", "At Co and Cu, a coarser mesh of k-points may change the gradient by up to a quarter, or by 0.04 × 10²¹ V/m² where it is small.", "We haven't compared a gradient at Pt1, Pt2, Pt3 and Pt4 with measurement, so the known error doesn't cover it.", "Where the asymmetry is near 1, Vzz's sign and axis say little."]}, "run_times": {"this_property": ["r²SCAN single point with electric field gradients (11 atoms, 1,280 k-points, spin-polarised): 4.0 min on 16 vCPUs (Intel Xeon).", "r²SCAN single point with electric field gradients on a coarser k-mesh as a check (11 atoms, 600 k-points, spin-polarised): 55 s on 16 vCPUs (Intel Xeon).", "r²SCAN single point (11 atoms, 640 k-points, spin-polarised): 97 s on 16 vCPUs (AMD EPYC).", "Together these used 1.7 vCPU-hours."]}}